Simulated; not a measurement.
{"formula": "Ba2AgBi2", "space_group": "C2/m", "property": "plasma frequency and Fermi velocity", "method": {"name": "r²SCAN+rVV10", "program": "The DFT code and BoltzTraP2 26.3.1", "known_error": "In our tests on 28 metals, its plasma frequencies missed the measured ones by 13% in the median and were mostly too high, most of all in the magnets Fe and FeSn, at 1.7 and 2.6 times the measured."}, "notes": ["BoltzTraP2 interpolated the bands from 447 irreducible k-points. The sums over the Fermi surface are at 300 K, without spin–orbit coupling. The plasma frequency is Drude's, unscreened. All electrons are taken to have one mean free path λ, which isn't calculated. Correlations that make electrons heavier are left out."], "caution": "Some of these results are doubtful; see the notes after them.", "structure": {"cell": {"a": 12.767, "b": 4.896, "c": 12.605, "beta": 112.25}, "sites": [["Ba", "4i", 0.0764, 0, 0.4026], ["Ba", "4i", 0.3124, 0, 0.8527], ["Ag", "4i", 0.4156, 0, 0.184], ["Bi", "4i", 0.0587, 0, 0.9157], ["Bi", "4i", 0.3359, 0, 0.3633]], "relaxed_in": "r²SCAN+rVV10", "starting_structure": "a calculated one from the Alexandria database"}, "values": {"plasma_frequency_eV": 0.79, "rms_fermi_velocity_1e5_m_per_s": 4.2, "resistivity_times_mean_free_path_1e-16_ohm_m2": 358, "lowest_plasma_frequency_eV": 0.4, "highest_plasma_frequency_eV": 1.05, "resistivity_times_mean_free_path_along_best_axis_1e-16_ohm_m2": 223, "resistivity_times_mean_free_path_along_worst_axis_1e-16_ohm_m2": null}, "ground_state": {"method": "r²SCAN+rVV10", "program": "dft", "energy_above_hull_meV_per_atom": 62, "magnetic_order": "none"}, "notes_on_the_results": {"notes": ["The plasma frequency is 1.05 eV along b, 0.77 at 12° from [10−1] and 0.40 at 12° from [101], with a root mean square of 0.79. On their own k-mesh, these sums have 0.049 states per eV and atom at the Fermi level.", "The resistivity times λ is 223 × 10⁻¹⁶ Ω m² along b, 330 at 12° from [10−1] and 1100 at 11° from [101], with a harmonic mean of 358. A product of over 999 isn't given as a value, since it is only rough, and the k-mesh's noise can make it far too low.", "In this method it has few carriers, whose number rests on a slight overlap of the bands, so these figures are only rough.", "The remaining notes are on the crystal's structure and ground state.", "Spin–orbit coupling takes the ground state's density of states at the Fermi level from 0.05 to 0.08 per eV per atom."]}, "run_times": {"this_property": ["r²SCAN+rVV10 single point with band energies, 5 runs (10 atoms, 128 k-points): from 14 s (bands at 69 k-points) to 34 s (bands at 320 k-points) on 16 vCPUs (AMD EPYC), summing to 2.2 min.", "BoltzTraP2, band interpolation and Boltzmann transport, 3 runs (10 atoms, 3 bands): from 2 s (69 irreducible k-points) to 2 s (447 irreducible k-points) on 4 vCPUs (Intel Xeon), summing to 6 s.", "Together these used 35 vCPU-minutes."]}}